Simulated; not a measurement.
{"material": "amorphous La₂Sr₂O₅ on 4H-SiC", "family": "amorphous insulators on GaN and silicon carbide", "design": {"channel": "4H-SiC", "host": "La", "guest": "Sr", "share": 0.5, "nitrogen": 0}, "what": "one periodic stack of partly crystallised La₂Sr₂O₅ and 4H-SiC(0001), with two interfaces", "formula": "La20Sr20C120H24O62Si120", "method": "Quenched from the melt with the learned potential PET-MAD, and partly relaxed in r²SCAN with the channel's inner planes held. The barriers use this stack's line-up, HSE06 edges for the channel, and dielectric-dependent PBE0 edges for the vibrating glass. The channel is two mirrored halves, whose backs are capped with hydrogen and face each other across a gap.", "check_against_measurements": {"summary": "Barriers for holes were compared with 18 photoemission values from three groups, mostly of simple oxides on GaN. A change of insulator within one group's values was 0.63 eV off, against 1.03 eV for predicting no change, but among the metal oxides alone it was hardly better than predicting no change. Barriers for electrons failed the same check (1.6 eV off, no better than no change), and oxynitrides, the interface's own dipole and the other properties are unchecked.", "properties": {"barrier for holes": {"bar": "missed, with an error in a change of 0.63 eV, where 0.5 was allowed and predicting no change gives 1.03", "least_change_taken_as_resolved": "0.65 eV"}}, "failed": {"barrier for electrons": "an error in a change of 1.63 eV, against a bar of 0.50 and 1.60 for predicting no change"}}, "known_limit": "Against 12 measured cases on GaN and SiC, ten of this method's conduction edges were within about 0.8 eV, as often high as low. MgO's was about 3 eV too low, and that of an oxide of Al and Ti 1.5 eV too high. So a change in the barrier for electrons between insulators was no better than predicting none.", "caveats": ["By our own rule, a cell is partly crystallised if its cations' strongest Bragg peak is over half a perfect crystal's. Glassy ones have 0.15 to 0.4 of it, and some lie between.", "The hybrid's gaps of these glasses can miss those of real films by about 2 eV either way. Silica's is 9.9 eV against a measured 8.9 (Afanas'ev and Stesmans, 2000), and MgO's barriers on GaN are 2.3 eV for holes and 0.1 for electrons, against a measured 1.2 and 2.8 (Supardan and colleagues, 2019)."], "quench_ps": 13.8, "partly_crystallised": true, "strongest_bragg_peak_of_the_cations": 0.513, "barriers_ev": {"electrons": 0.734, "holes": 0.671}, "r2scan_gap_at_one_k_point_ev": 1.196, "largest_force_left_ev_angstrom": 0.312, "structure_from_learned_potential": {"lattice_angstrom": [[9.228, 5.328, 0.0], [-9.228, 5.328, 0.0], [0.0, 0.0, 48.834]], "sites_fractional": [["Si", 0.0011, 0.5022, 0.5625], ["Si", 0.1658, 0.8435, 0.5633], ["Si", 0.9991, 0.0001, 0.5586], ["Si", 0.1694, 0.3357, 0.5627], ["Si", 0.3347, 0.6673, 0.5638], ["Si", 0.335, 0.1684, 0.5513], ["Si", 0.5009, 0.4966, 0.5626], ["Si", 0.6688, 0.8349, 0.5633], ["Si", 0.5022, 0.9999, 0.562], ["Si", 0.6646, 0.3274, 0.5601], ["Si", 0.8336, 0.6703, 0.5622], ["Si", 0.8369, 0.1703, 0.5623], ["C", 0.1682, 0.673, 0.5503], ["C", 0.3352, 0.0007, 0.5479], ["C", 0.1669, 0.1682, 0.5478], ["C", 0.3351, 0.5004, 0.5493], ["C", 0.5014, 0.8333, 0.5494], ["C", 0.5019, 0.3344, 0.5466], ["C", 0.6661, 0.6672, 0.5492], ["C", 0.8327, 0.0018, 0.5483], ["C", 0.6683, 0.164, 0.5478], ["C", 0.8323, 0.5006, 0.5492], ["C", 0.9996, 0.8336, 0.5477], ["C", 0.0032, 0.3361, 0.5488], ["Si", 0.1667, 0.6677, 0.5109], ["Si", 0.3337, 0.9985, 0.5088], ["Si", 0.1655, 0.1671, 0.5086], ["Si", 0.3336, 0.5009, 0.5105], ["Si", 0.5006, 0.8329, 0.5105], ["Si", 0.5012, 0.3348, 0.5083], ["Si", 0.6662, 0.6672, 0.5104], ["Si", 0.8327, 0.9998, 0.5098], ["Si", 0.6676, 0.1658, 0.5097], ["Si", 0.8337, 0.5005, 0.5102], ["Si", 0.9994, 0.8326, 0.5095], ["Si", 0.0006, 0.3344, 0.5102], ["C", 0.1667, 0.5, 0.4968], ["C", 0.3333, 0.8333, 0.4968], ["C", 0.1667, 1.0, 0.4968], ["C", 0.3333, 0.3333, 0.4968], ["C", 0.5, 0.6667, 0.4968], ["C", 0.5, 0.1667, 0.4968], ["C", 0.6667, 0.5, 0.4968], ["C", 0.8333, 0.8333, 0.4968], ["C", 0.6667, 1.0, 0.4968], ["C", 0.8333, 0.3333, 0.4968], ["C", 0.0, 0.6667, 0.4968], ["C", 0.0, 0.1667, 0.4968], ["Si", 0.1667, 0.5, 0.4581], ["Si", 0.3333, 0.8333, 0.4581], ["Si", 0.1667, 1.0, 0.4581], ["Si", 0.3333, 0.3333, 0.4581], ["Si", 0.5, 0.6667, 0.4581], ["Si", 0.5, 0.1667, 0.4581], ["Si", 0.6667, 0.5, 0.4581], ["Si", 0.8333, 0.8333, 0.4581], ["Si", 0.6667, 1.0, 0.4581], ["Si", 0.8333, 0.3333, 0.4581], ["Si", 0.0, 0.6667, 0.4581], ["Si", 0.0, 0.1667, 0.4581], ["C", 0.1667, 0.6667, 0.4451], ["C", 0.3333, 0.0, 0.4451], ["C", 0.1667, 0.1667, 0.4451], ["C", 0.3333, 0.5, 0.4451], ["C", 0.5, 0.8333, 0.4451], ["C", 0.5, 0.3333, 0.4451], ["C", 0.6667, 0.6667, 0.4451], ["C", 0.8333, 0.0, 0.4451], ["C", 0.6667, 0.1667, 0.4451], ["C", 0.8333, 0.5, 0.4451], ["C", 0.0, 0.8333, 0.4451], ["C", 0.0, 0.3333, 0.4451], ["Si", 0.1667, 0.6667, 0.4065], ["Si", 0.3333, 0.0, 0.4065], ["Si", 0.1667, 0.1667, 0.4065], ["Si", 0.3333, 0.5, 0.4065], ["Si", 0.5, 0.8333, 0.4065], ["Si", 0.5, 0.3333, 0.4065], ["Si", 0.6667, 0.6667, 0.4065], ["Si", 0.8333, 0.0, 0.4065], ["Si", 0.6667, 0.1667, 0.4065], ["Si", 0.8333, 0.5, 0.4065], ["Si", 0.0, 0.8333, 0.4065], ["Si", 0.0, 0.3333, 0.4065], ["C", 1.0, 0.5, 0.3937], ["C", 0.1667, 0.8333, 0.3937], ["C", 0.0, 0.0, 0.3937], ["C", 0.1667, 0.3333, 0.3937], ["C", 0.3333, 0.6667, 0.3937], ["C", 0.3333, 0.1667, 0.3937], ["C", 0.5, 0.5, 0.3937], ["C", 0.6667, 0.8333, 0.3937], ["C", 0.5, 1.0, 0.3937], ["C", 0.6667, 0.3333, 0.3937], ["C", 0.8333, 0.6667, 0.3937], ["C", 0.8333, 0.1667, 0.3937], ["Si", 1.0, 0.5, 0.3549], ["Si", 0.1667, 0.8333, 0.3549], ["Si", 0.0, 0.0, 0.3549], ["Si", 0.1667, 0.3333, 0.3549], ["Si", 0.3333, 0.6667, 0.3549], ["Si", 0.3333, 0.1667, 0.3549], ["Si", 0.5, 0.5, 0.3549], ["Si", 0.6667, 0.8333, 0.3549], ["Si", 0.5, 1.0, 0.3549], ["Si", 0.6667, 0.3333, 0.3549], ["Si", 0.8333, 0.6667, 0.3549], ["Si", 0.8333, 0.1667, 0.3549], ["C", 0.1667, 0.6667, 0.342], ["C", 0.3333, 0.0, 0.342], ["C", 0.1667, 0.1667, 0.342], ["C", 0.3333, 0.5, 0.342], ["C", 0.5, 0.8333, 0.342], ["C", 0.5, 0.3333, 0.342], ["C", 0.6667, 0.6667, 0.342], ["C", 0.8333, 0.0, 0.342], ["C", 0.6667, 0.1667, 0.342], ["C", 0.8333, 0.5, 0.342], ["C", 0.0, 0.8333, 0.342], ["C", 0.0, 0.3333, 0.342], ["H", 0.1667, 0.6667, 0.3201], ["H", 0.3333, 0.0, 0.3201], ["H", 0.1667, 0.1667, 0.3201], ["H", 0.3333, 0.5, 0.3201], ["H", 0.5, 0.8333, 0.3201], ["H", 0.5, 0.3333, 0.3201], ["H", 0.6667, 0.6667, 0.3201], ["H", 0.8333, 0.0, 0.3201], ["H", 0.6667, 0.1667, 0.3201], ["H", 0.8333, 0.5, 0.3201], ["H", 0.0, 0.8333, 0.3201], ["H", 0.0, 0.3333, 0.3201], ["Si", 0.9988, 0.5023, 0.9974], ["Si", 0.1693, 0.8423, 0.9994], ["Si", 0.0017, 0.006, 0.9981], ["Si", 0.1754, 0.3386, 0.9981], ["Si", 0.3337, 0.6709, 0.997], ["Si", 0.3365, 0.1702, 0.0045], ["Si", 0.5061, 0.5041, 0.9998], ["Si", 0.6668, 0.8346, 0.9985], ["Si", 0.4997, 1.0, 0.9988], ["Si", 0.6663, 0.3322, 0.9986], ["Si", 0.8375, 0.672, 0.9992], ["Si", 0.8331, 0.1669, 0.0084], ["C", 0.1659, 0.6694, 0.0113], ["C", 0.337, 0.0029, 0.0137], ["C", 0.1677, 0.17, 0.0126], ["C", 0.3364, 0.5048, 0.0119], ["C", 0.5003, 0.8346, 0.012], ["C", 0.5039, 0.3364, 0.0137], ["C", 0.6707, 0.6715, 0.0128], ["C", 0.8341, 1.0, 0.0132], ["C", 0.6658, 0.1668, 0.0132], ["C", 0.8333, 0.5005, 0.0119], ["C", 0.0023, 0.8402, 0.0125], ["C", 0.0033, 0.3358, 0.0116], ["Si", 0.1663, 0.6672, 0.0505], ["Si", 0.3337, 0.9998, 0.0521], ["Si", 0.167, 0.1672, 0.0516], ["Si", 0.3341, 0.5014, 0.0508], ["Si", 0.4994, 0.8326, 0.0508], ["Si", 0.5008, 0.3342, 0.052], ["Si", 0.6671, 0.6675, 0.0512], ["Si", 0.8332, 0.9985, 0.0522], ["Si", 0.6655, 0.1665, 0.0523], ["Si", 0.8335, 0.5006, 0.0508], ["Si", 0.0004, 0.8345, 0.0511], ["Si", 0.0017, 0.3351, 0.0517], ["C", 0.1667, 0.5, 0.0643], ["C", 0.3333, 0.8333, 0.0643], ["C", 0.1667, 1.0, 0.0643], ["C", 0.3333, 0.3333, 0.0643], ["C", 0.5, 0.6667, 0.0643], ["C", 0.5, 0.1667, 0.0643], ["C", 0.6667, 0.5, 0.0643], ["C", 0.8333, 0.8333, 0.0643], ["C", 0.6667, 1.0, 0.0643], ["C", 0.8333, 0.3333, 0.0643], ["C", 0.0, 0.6667, 0.0643], ["C", 0.0, 0.1667, 0.0643], ["Si", 0.1667, 0.5, 0.1031], ["Si", 0.3333, 0.8333, 0.1031], ["Si", 0.1667, 1.0, 0.1031], ["Si", 0.3333, 0.3333, 0.1031], ["Si", 0.5, 0.6667, 0.1031], ["Si", 0.5, 0.1667, 0.1031], ["Si", 0.6667, 0.5, 0.1031], ["Si", 0.8333, 0.8333, 0.1031], ["Si", 0.6667, 1.0, 0.1031], ["Si", 0.8333, 0.3333, 0.1031], ["Si", 0.0, 0.6667, 0.1031], ["Si", 0.0, 0.1667, 0.1031], ["C", 0.1667, 0.6667, 0.116], ["C", 0.3333, 0.0, 0.116], ["C", 0.1667, 0.1667, 0.116], ["C", 0.3333, 0.5, 0.116], ["C", 0.5, 0.8333, 0.116], ["C", 0.5, 0.3333, 0.116], ["C", 0.6667, 0.6667, 0.116], ["C", 0.8333, 0.0, 0.116], ["C", 0.6667, 0.1667, 0.116], ["C", 0.8333, 0.5, 0.116], ["C", 0.0, 0.8333, 0.116], ["C", 0.0, 0.3333, 0.116], ["Si", 0.1667, 0.6667, 0.1547], ["Si", 0.3333, 0.0, 0.1547], ["Si", 0.1667, 0.1667, 0.1547], ["Si", 0.3333, 0.5, 0.1547], ["Si", 0.5, 0.8333, 0.1547], ["Si", 0.5, 0.3333, 0.1547], ["Si", 0.6667, 0.6667, 0.1547], ["Si", 0.8333, 0.0, 0.1547], ["Si", 0.6667, 0.1667, 0.1547], ["Si", 0.8333, 0.5, 0.1547], ["Si", 0.0, 0.8333, 0.1547], ["Si", 0.0, 0.3333, 0.1547], ["C", 1.0, 0.5, 0.1675], ["C", 0.1667, 0.8333, 0.1675], ["C", 0.0, 0.0, 0.1675], ["C", 0.1667, 0.3333, 0.1675], ["C", 0.3333, 0.6667, 0.1675], ["C", 0.3333, 0.1667, 0.1675], ["C", 0.5, 0.5, 0.1675], ["C", 0.6667, 0.8333, 0.1675], ["C", 0.5, 1.0, 0.1675], ["C", 0.6667, 0.3333, 0.1675], ["C", 0.8333, 0.6667, 0.1675], ["C", 0.8333, 0.1667, 0.1675], ["Si", 1.0, 0.5, 0.2062], ["Si", 0.1667, 0.8333, 0.2062], ["Si", 0.0, 0.0, 0.2062], ["Si", 0.1667, 0.3333, 0.2062], ["Si", 0.3333, 0.6667, 0.2062], ["Si", 0.3333, 0.1667, 0.2062], ["Si", 0.5, 0.5, 0.2062], ["Si", 0.6667, 0.8333, 0.2062], ["Si", 0.5, 1.0, 0.2062], ["Si", 0.6667, 0.3333, 0.2062], ["Si", 0.8333, 0.6667, 0.2062], ["Si", 0.8333, 0.1667, 0.2062], ["C", 0.1667, 0.6667, 0.2192], ["C", 0.3333, 0.0, 0.2192], ["C", 0.1667, 0.1667, 0.2192], ["C", 0.3333, 0.5, 0.2192], ["C", 0.5, 0.8333, 0.2192], ["C", 0.5, 0.3333, 0.2192], ["C", 0.6667, 0.6667, 0.2192], ["C", 0.8333, 0.0, 0.2192], ["C", 0.6667, 0.1667, 0.2192], ["C", 0.8333, 0.5, 0.2192], ["C", 0.0, 0.8333, 0.2192], ["C", 0.0, 0.3333, 0.2192], ["H", 0.1667, 0.6667, 0.2411], ["H", 0.3333, 0.0, 0.2411], ["H", 0.1667, 0.1667, 0.2411], ["H", 0.3333, 0.5, 0.2411], ["H", 0.5, 0.8333, 0.2411], ["H", 0.5, 0.3333, 0.2411], ["H", 0.6667, 0.6667, 0.2411], ["H", 0.8333, 0.0, 0.2411], ["H", 0.6667, 0.1667, 0.2411], ["H", 0.8333, 0.5, 0.2411], ["H", 0.0, 0.8333, 0.2411], ["H", 0.0, 0.3333, 0.2411], ["O", 0.7527, 0.2807, 0.7882], ["Sr", 0.827, 0.9468, 0.6891], ["Sr", 0.6936, 0.4897, 0.9356], ["O", 0.0612, 0.0421, 0.7142], ["La", 0.1808, 0.9567, 0.6847], ["La", 0.4175, 0.5777, 0.8022], ["O", 0.992, 0.0247, 0.9655], ["La", 0.6379, 0.8512, 0.7514], ["O", 0.1836, 0.8715, 0.9668], ["O", 0.6187, 0.2211, 0.6457], ["O", 0.6523, 0.6873, 0.7819], ["La", 0.5296, 0.2828, 0.6836], ["O", 0.0797, 0.8806, 0.8442], ["O", 0.7567, 0.6922, 0.8439], ["O", 0.6696, 0.0259, 0.8464], ["O", 0.8411, 0.1702, 0.5954], ["O", 0.1148, 0.7472, 0.7157], ["O", 0.0782, 0.566, 0.8366], ["O", 0.3335, 0.2102, 0.8596], ["O", 0.6398, 0.303, 0.5923], ["Sr", 0.9811, 0.8155, 0.7466], ["O", 0.5194, 0.498, 0.9675], ["O", 0.721, 0.3913, 0.859], ["Sr", 0.7212, 0.4861, 0.8038], ["O", 0.959, 0.5072, 0.6504], ["O", 0.3354, 0.6622, 0.5967], ["O", 0.489, 0.9992, 0.5949], ["Sr", 0.9506, 0.2473, 0.9438], ["O", 0.0431, 0.1405, 0.8298], ["La", 0.8477, 0.8449, 0.932], ["O", 0.6358, 0.9884, 0.7138], ["O", 0.3336, 0.6773, 0.9638], ["La", 0.5593, 0.505, 0.74], ["O", 0.9442, 0.7023, 0.791], ["O", 0.8501, 0.6818, 0.9663], ["O", 0.9971, 0.4994, 0.5957], ["O", 0.3457, 0.9034, 0.6617], ["O", 0.2717, 0.5404, 0.6582], ["La", 0.2797, 0.1727, 0.8137], ["Sr", 0.1893, 0.7166, 0.6276], ["Sr", 0.399, 0.1543, 0.6168], ["O", 0.9944, 0.4891, 0.9643], ["O", 0.1864, 0.427, 0.7808], ["Sr", 0.5262, 0.8731, 0.9312], ["O", 0.419, 0.5567, 0.85], ["O", 0.194, 0.9742, 0.9102], ["O", 0.177, 0.3378, 0.9652], ["O", 0.9924, 0.3499, 0.8989], ["O", 0.4956, 0.0079, 0.9662], ["O", 0.4455, 0.3367, 0.915], ["La", 0.919, 0.921, 0.6201], ["O", 0.1694, 0.884, 0.5956], ["O", 0.8441, 0.6891, 0.5954], ["Sr", 0.3727, 0.5074, 0.935], ["O", 0.8183, 0.0115, 0.9041], ["Sr", 0.1823, 0.5725, 0.7413], ["La", 0.5901, 0.0506, 0.8053], ["O", 0.4269, 0.6464, 0.7284], ["Sr", 0.3389, 0.9723, 0.8719], ["La", 0.4309, 0.7789, 0.6871], ["O", 0.3832, 0.0262, 0.8199], ["La", 0.7572, 0.1972, 0.8814], ["Sr", 0.4882, 0.6098, 0.6296], ["La", 0.9088, 0.8878, 0.8108], ["Sr", 0.1986, 0.5233, 0.8721], ["O", 0.2984, 0.1786, 0.6604], ["La", 0.6568, 0.0399, 0.63], ["O", 0.6794, 0.848, 0.9656], ["O", 0.9151, 0.6665, 0.9083], ["La", 0.1009, 0.1934, 0.7518], ["O", 0.9699, 0.8379, 0.6588], ["O", 0.0389, 0.3313, 0.7235], ["Sr", 0.2042, 0.3209, 0.6868], ["O", 0.1683, 0.3178, 0.5954], ["O", 0.7515, 0.7373, 0.7227], ["O", 0.5428, 0.0928, 0.9058], ["O", 0.9188, 0.1122, 0.6468], ["Sr", 0.0858, 0.0799, 0.8766], ["O", 0.8532, 0.0612, 0.769], ["Sr", 0.1848, 0.7834, 0.807], ["La", 0.7668, 0.4759, 0.6245], ["Sr", 0.7867, 0.2403, 0.738], ["La", 0.9279, 0.641, 0.862], ["Sr", 0.6318, 0.7951, 0.8684], ["La", 0.1188, 0.702, 0.9332], ["O", 0.461, 0.3841, 0.7898], ["O", 0.6129, 0.6716, 0.9104], ["O", 0.6371, 0.4975, 0.6608], ["Sr", 0.8746, 0.6037, 0.6893], ["O", 0.3753, 0.3215, 0.7175], ["O", 0.6843, 0.8457, 0.5967], ["La", 0.3805, 0.1207, 0.9384], ["O", 0.2963, 0.7335, 0.9006], ["O", 0.4427, 0.8071, 0.7869], ["O", 0.507, 0.4698, 0.5946], ["O", 0.6507, 0.3072, 0.9663], ["La", 0.0421, 0.3579, 0.6296], ["O", 0.6147, 0.8364, 0.6571], ["La", 0.5228, 0.4239, 0.8722], ["O", 0.7005, 0.4052, 0.7199], ["O", 0.117, 0.0141, 0.7802], ["Sr", 0.9818, 0.3218, 0.8109]]}, "structure_after_r2scan": {"lattice_angstrom": [[9.228, 5.328, 0.0], [-9.228, 5.328, 0.0], [0.0, 0.0, 48.834]], "sites_fractional": [["Si", 0.9973, 0.499, 0.5628], ["Si", 0.1661, 0.841, 0.5633], ["Si", 0.9978, 0.9986, 0.5525], ["Si", 0.1658, 0.3346, 0.564], ["Si", 0.334, 0.6659, 0.5645], ["Si", 0.3363, 0.1682, 0.5518], ["Si", 0.502, 0.4986, 0.5623], ["Si", 0.6699, 0.8313, 0.5633], ["Si", 0.503, 0.9963, 0.5615], ["Si", 0.6609, 0.3237, 0.5608], ["Si", 0.8314, 0.6661, 0.562], ["Si", 0.8332, 0.168, 0.5625], ["C", 0.1667, 0.6712, 0.5507], ["C", 0.3349, 0.9999, 0.5483], ["C", 0.1668, 0.1677, 0.5482], ["C", 0.3328, 0.4984, 0.5499], ["C", 0.5019, 0.8301, 0.5493], ["C", 0.5007, 0.3341, 0.5466], ["C", 0.667, 0.6663, 0.5487], ["C", 0.8325, 0.0008, 0.5481], ["C", 0.667, 0.1626, 0.5478], ["C", 0.8298, 0.4977, 0.5492], ["C", 0.9994, 0.8322, 0.5477], ["C", 0.001, 0.3336, 0.5492], ["Si", 0.1668, 0.6673, 0.5112], ["Si", 0.3342, 0.999, 0.5089], ["Si", 0.1666, 0.1681, 0.508], ["Si", 0.3331, 0.5008, 0.5109], ["Si", 0.5006, 0.8317, 0.5107], ["Si", 0.5011, 0.3346, 0.5084], ["Si", 0.6657, 0.6663, 0.5103], ["Si", 0.8317, 0.9997, 0.5091], ["Si", 0.6677, 0.166, 0.5098], ["Si", 0.8323, 0.499, 0.5104], ["Si", 0.9991, 0.8315, 0.5088], ["Si", 0.0003, 0.3345, 0.5106], ["C", 0.1667, 0.5, 0.4968], ["C", 0.3333, 0.8333, 0.4968], ["C", 0.1667, 1.0, 0.4968], ["C", 0.3333, 0.3333, 0.4968], ["C", 0.5, 0.6667, 0.4968], ["C", 0.5, 0.1667, 0.4968], ["C", 0.6667, 0.5, 0.4968], ["C", 0.8333, 0.8333, 0.4968], ["C", 0.6667, 1.0, 0.4968], ["C", 0.8333, 0.3333, 0.4968], ["C", 0.0, 0.6667, 0.4968], ["C", 0.0, 0.1667, 0.4968], ["Si", 0.1667, 0.5, 0.4581], ["Si", 0.3333, 0.8333, 0.4581], ["Si", 0.1667, 1.0, 0.4581], ["Si", 0.3333, 0.3333, 0.4581], ["Si", 0.5, 0.6667, 0.4581], ["Si", 0.5, 0.1667, 0.4581], ["Si", 0.6667, 0.5, 0.4581], ["Si", 0.8333, 0.8333, 0.4581], ["Si", 0.6667, 1.0, 0.4581], ["Si", 0.8333, 0.3333, 0.4581], ["Si", 0.0, 0.6667, 0.4581], ["Si", 0.0, 0.1667, 0.4581], ["C", 0.1667, 0.6667, 0.4451], ["C", 0.3333, 0.0, 0.4451], ["C", 0.1667, 0.1667, 0.4451], ["C", 0.3333, 0.5, 0.4451], ["C", 0.5, 0.8333, 0.4451], ["C", 0.5, 0.3333, 0.4451], ["C", 0.6667, 0.6667, 0.4451], ["C", 0.8333, 0.0, 0.4451], ["C", 0.6667, 0.1667, 0.4451], ["C", 0.8333, 0.5, 0.4451], ["C", 0.0, 0.8333, 0.4451], ["C", 0.0, 0.3333, 0.4451], ["Si", 0.1667, 0.6667, 0.4065], ["Si", 0.3333, 0.0, 0.4065], ["Si", 0.1667, 0.1667, 0.4065], ["Si", 0.3333, 0.5, 0.4065], ["Si", 0.5, 0.8333, 0.4065], ["Si", 0.5, 0.3333, 0.4065], ["Si", 0.6667, 0.6667, 0.4065], ["Si", 0.8333, 0.0, 0.4065], ["Si", 0.6667, 0.1667, 0.4065], ["Si", 0.8333, 0.5, 0.4065], ["Si", 0.0, 0.8333, 0.4065], ["Si", 0.0, 0.3333, 0.4065], ["C", 1.0, 0.5, 0.3937], ["C", 0.1667, 0.8333, 0.3937], ["C", 0.0, 0.0, 0.3937], ["C", 0.1667, 0.3333, 0.3937], ["C", 0.3333, 0.6667, 0.3937], ["C", 0.3333, 0.1667, 0.3937], ["C", 0.5, 0.5, 0.3937], ["C", 0.6667, 0.8333, 0.3937], ["C", 0.5, 1.0, 0.3937], ["C", 0.6667, 0.3333, 0.3937], ["C", 0.8333, 0.6667, 0.3937], ["C", 0.8333, 0.1667, 0.3937], ["Si", 1.0, 0.5, 0.3549], ["Si", 0.1667, 0.8333, 0.3549], ["Si", 0.0, 0.0, 0.3549], ["Si", 0.1667, 0.3333, 0.3549], ["Si", 0.3333, 0.6667, 0.3549], ["Si", 0.3333, 0.1667, 0.3549], ["Si", 0.5, 0.5, 0.3549], ["Si", 0.6667, 0.8333, 0.3549], ["Si", 0.5, 1.0, 0.3549], ["Si", 0.6667, 0.3333, 0.3549], ["Si", 0.8333, 0.6667, 0.3549], ["Si", 0.8333, 0.1667, 0.3549], ["C", 0.1667, 0.6667, 0.342], ["C", 0.3333, 0.0, 0.342], ["C", 0.1667, 0.1667, 0.342], ["C", 0.3333, 0.5, 0.342], ["C", 0.5, 0.8333, 0.342], ["C", 0.5, 0.3333, 0.342], ["C", 0.6667, 0.6667, 0.342], ["C", 0.8333, 0.0, 0.342], ["C", 0.6667, 0.1667, 0.342], ["C", 0.8333, 0.5, 0.342], ["C", 0.0, 0.8333, 0.342], ["C", 0.0, 0.3333, 0.342], ["H", 0.1667, 0.6667, 0.3201], ["H", 0.3333, 0.0, 0.3201], ["H", 0.1667, 0.1667, 0.3201], ["H", 0.3333, 0.5, 0.3201], ["H", 0.5, 0.8333, 0.3201], ["H", 0.5, 0.3333, 0.3201], ["H", 0.6667, 0.6667, 0.3201], ["H", 0.8333, 0.0, 0.3201], ["H", 0.6667, 0.1667, 0.3201], ["H", 0.8333, 0.5, 0.3201], ["H", 0.0, 0.8333, 0.3201], ["H", 0.0, 0.3333, 0.3201], ["Si", 0.9978, 0.5017, 0.9977], ["Si", 0.1668, 0.8375, 0.9989], ["Si", 0.0003, 0.0021, 0.9984], ["Si", 0.1718, 0.3365, 0.998], ["Si", 0.3321, 0.668, 0.9975], ["Si", 0.3351, 0.1691, 0.0082], ["Si", 0.503, 0.5029, 0.9997], ["Si", 0.6657, 0.8348, 0.9991], ["Si", 0.5005, 0.9988, 0.999], ["Si", 0.6673, 0.3314, 0.9985], ["Si", 0.8352, 0.6693, 0.9989], ["Si", 0.833, 0.1657, 0.0085], ["C", 0.1654, 0.668, 0.0115], ["C", 0.3354, 0.0013, 0.0133], ["C", 0.1666, 0.1683, 0.0126], ["C", 0.3342, 0.502, 0.0121], ["C", 0.4987, 0.8332, 0.0123], ["C", 0.5032, 0.3352, 0.0134], ["C", 0.6687, 0.6697, 0.0126], ["C", 0.8341, 0.9995, 0.0135], ["C", 0.6659, 0.1659, 0.0132], ["C", 0.8322, 0.4997, 0.012], ["C", 0.0011, 0.8369, 0.0124], ["C", 0.0022, 0.3349, 0.0119], ["Si", 0.1658, 0.6668, 0.0504], ["Si", 0.3332, 0.9991, 0.0522], ["Si", 0.1663, 0.1668, 0.0519], ["Si", 0.3337, 0.5011, 0.0506], ["Si", 0.4993, 0.8323, 0.0508], ["Si", 0.5013, 0.3347, 0.0522], ["Si", 0.6666, 0.6674, 0.0509], ["Si", 0.8329, 0.9983, 0.0522], ["Si", 0.6659, 0.1663, 0.0522], ["Si", 0.8334, 0.5004, 0.0506], ["Si", 0.9999, 0.8334, 0.0508], ["Si", 0.0013, 0.3349, 0.0517], ["C", 0.1667, 0.5, 0.0643], ["C", 0.3333, 0.8333, 0.0643], ["C", 0.1667, 1.0, 0.0643], ["C", 0.3333, 0.3333, 0.0643], ["C", 0.5, 0.6667, 0.0643], ["C", 0.5, 0.1667, 0.0643], ["C", 0.6667, 0.5, 0.0643], ["C", 0.8333, 0.8333, 0.0643], ["C", 0.6667, 1.0, 0.0643], ["C", 0.8333, 0.3333, 0.0643], ["C", 0.0, 0.6667, 0.0643], ["C", 0.0, 0.1667, 0.0643], ["Si", 0.1667, 0.5, 0.1031], ["Si", 0.3333, 0.8333, 0.1031], ["Si", 0.1667, 1.0, 0.1031], ["Si", 0.3333, 0.3333, 0.1031], ["Si", 0.5, 0.6667, 0.1031], ["Si", 0.5, 0.1667, 0.1031], ["Si", 0.6667, 0.5, 0.1031], ["Si", 0.8333, 0.8333, 0.1031], ["Si", 0.6667, 1.0, 0.1031], ["Si", 0.8333, 0.3333, 0.1031], ["Si", 0.0, 0.6667, 0.1031], ["Si", 0.0, 0.1667, 0.1031], ["C", 0.1667, 0.6667, 0.116], ["C", 0.3333, 0.0, 0.116], ["C", 0.1667, 0.1667, 0.116], ["C", 0.3333, 0.5, 0.116], ["C", 0.5, 0.8333, 0.116], ["C", 0.5, 0.3333, 0.116], ["C", 0.6667, 0.6667, 0.116], ["C", 0.8333, 0.0, 0.116], ["C", 0.6667, 0.1667, 0.116], ["C", 0.8333, 0.5, 0.116], ["C", 0.0, 0.8333, 0.116], ["C", 0.0, 0.3333, 0.116], ["Si", 0.1667, 0.6667, 0.1547], ["Si", 0.3333, 0.0, 0.1547], ["Si", 0.1667, 0.1667, 0.1547], ["Si", 0.3333, 0.5, 0.1547], ["Si", 0.5, 0.8333, 0.1547], ["Si", 0.5, 0.3333, 0.1547], ["Si", 0.6667, 0.6667, 0.1547], ["Si", 0.8333, 0.0, 0.1547], ["Si", 0.6667, 0.1667, 0.1547], ["Si", 0.8333, 0.5, 0.1547], ["Si", 0.0, 0.8333, 0.1547], ["Si", 0.0, 0.3333, 0.1547], ["C", 1.0, 0.5, 0.1675], ["C", 0.1667, 0.8333, 0.1675], ["C", 0.0, 0.0, 0.1675], ["C", 0.1667, 0.3333, 0.1675], ["C", 0.3333, 0.6667, 0.1675], ["C", 0.3333, 0.1667, 0.1675], ["C", 0.5, 0.5, 0.1675], ["C", 0.6667, 0.8333, 0.1675], ["C", 0.5, 1.0, 0.1675], ["C", 0.6667, 0.3333, 0.1675], ["C", 0.8333, 0.6667, 0.1675], ["C", 0.8333, 0.1667, 0.1675], ["Si", 1.0, 0.5, 0.2062], ["Si", 0.1667, 0.8333, 0.2062], ["Si", 0.0, 0.0, 0.2062], ["Si", 0.1667, 0.3333, 0.2062], ["Si", 0.3333, 0.6667, 0.2062], ["Si", 0.3333, 0.1667, 0.2062], ["Si", 0.5, 0.5, 0.2062], ["Si", 0.6667, 0.8333, 0.2062], ["Si", 0.5, 1.0, 0.2062], ["Si", 0.6667, 0.3333, 0.2062], ["Si", 0.8333, 0.6667, 0.2062], ["Si", 0.8333, 0.1667, 0.2062], ["C", 0.1667, 0.6667, 0.2192], ["C", 0.3333, 0.0, 0.2192], ["C", 0.1667, 0.1667, 0.2192], ["C", 0.3333, 0.5, 0.2192], ["C", 0.5, 0.8333, 0.2192], ["C", 0.5, 0.3333, 0.2192], ["C", 0.6667, 0.6667, 0.2192], ["C", 0.8333, 0.0, 0.2192], ["C", 0.6667, 0.1667, 0.2192], ["C", 0.8333, 0.5, 0.2192], ["C", 0.0, 0.8333, 0.2192], ["C", 0.0, 0.3333, 0.2192], ["H", 0.1667, 0.6667, 0.2411], ["H", 0.3333, 0.0, 0.2411], ["H", 0.1667, 0.1667, 0.2411], ["H", 0.3333, 0.5, 0.2411], ["H", 0.5, 0.8333, 0.2411], ["H", 0.5, 0.3333, 0.2411], ["H", 0.6667, 0.6667, 0.2411], ["H", 0.8333, 0.0, 0.2411], ["H", 0.6667, 0.1667, 0.2411], ["H", 0.8333, 0.5, 0.2411], ["H", 0.0, 0.8333, 0.2411], ["H", 0.0, 0.3333, 0.2411], ["O", 0.7213, 0.2137, 0.7865], ["Sr", 0.77, 0.8625, 0.6881], ["Sr", 0.6816, 0.4849, 0.9349], ["O", 0.9991, 0.9663, 0.7142], ["La", 0.1321, 0.8937, 0.6866], ["La", 0.3738, 0.5068, 0.802], ["O", 0.9937, 0.0189, 0.9659], ["La", 0.593, 0.7731, 0.7521], ["O", 0.1832, 0.8637, 0.9663], ["O", 0.5888, 0.1585, 0.6467], ["O", 0.6054, 0.6045, 0.7806], ["La", 0.4764, 0.2135, 0.6809], ["O", 0.0548, 0.821, 0.8435], ["O", 0.7249, 0.6319, 0.8441], ["O", 0.6347, 0.9676, 0.8488], ["O", 0.8275, 0.1559, 0.5953], ["O", 0.0618, 0.6785, 0.7158], ["O", 0.0574, 0.5083, 0.8354], ["O", 0.3058, 0.1476, 0.8585], ["O", 0.6284, 0.2962, 0.5928], ["Sr", 0.9272, 0.7425, 0.7475], ["O", 0.5107, 0.4907, 0.9674], ["O", 0.6945, 0.3354, 0.8552], ["Sr", 0.6843, 0.4205, 0.8024], ["O", 0.9163, 0.4793, 0.65], ["O", 0.3325, 0.6607, 0.5974], ["O", 0.4843, 0.9848, 0.5941], ["Sr", 0.9403, 0.2471, 0.9424], ["O", 0.0121, 0.0776, 0.8292], ["La", 0.8383, 0.843, 0.9328], ["O", 0.5856, 0.9123, 0.7145], ["O", 0.332, 0.6693, 0.9645], ["La", 0.496, 0.4228, 0.7388], ["O", 0.9075, 0.6343, 0.7914], ["O", 0.8445, 0.6751, 0.9659], ["O", 0.9879, 0.4921, 0.5957], ["O", 0.3028, 0.8521, 0.6646], ["O", 0.1994, 0.4622, 0.6572], ["La", 0.2464, 0.1029, 0.8121], ["Sr", 0.1592, 0.6873, 0.6271], ["Sr", 0.3859, 0.117, 0.6166], ["O", 0.9928, 0.4879, 0.9647], ["O", 0.1444, 0.3569, 0.7794], ["Sr", 0.5088, 0.8514, 0.9323], ["O", 0.3899, 0.4995, 0.8506], ["O", 0.1952, 0.9411, 0.91], ["O", 0.1677, 0.3309, 0.9652], ["O", 0.9568, 0.3629, 0.8995], ["O", 0.4954, 0.006, 0.9664], ["O", 0.4351, 0.3242, 0.9143], ["La", 0.9507, 0.9218, 0.6215], ["O", 0.1649, 0.8811, 0.5956], ["O", 0.8523, 0.6891, 0.5948], ["Sr", 0.3612, 0.4962, 0.9347], ["O", 0.8487, 0.0313, 0.9055], ["Sr", 0.1273, 0.4949, 0.7406], ["La", 0.5666, 0.9866, 0.8058], ["O", 0.3756, 0.5762, 0.7287], ["Sr", 0.3322, 0.9264, 0.8705], ["La", 0.385, 0.7244, 0.6896], ["O", 0.3573, 0.9644, 0.8186], ["La", 0.7418, 0.1616, 0.8809], ["Sr", 0.4191, 0.5382, 0.6314], ["La", 0.8741, 0.8257, 0.8108], ["Sr", 0.1766, 0.4839, 0.8728], ["O", 0.2294, 0.0983, 0.6561], ["La", 0.631, 0.9807, 0.6298], ["O", 0.6789, 0.854, 0.9664], ["O", 0.8974, 0.6619, 0.9064], ["La", 0.0487, 0.119, 0.7524], ["O", 0.9229, 0.7831, 0.6573], ["O", 0.9808, 0.2542, 0.7238], ["Sr", 0.1311, 0.2331, 0.6849], ["O", 0.1603, 0.3091, 0.5965], ["O", 0.7001, 0.6561, 0.7214], ["O", 0.5273, 0.0675, 0.9054], ["O", 0.8895, 0.0633, 0.6482], ["Sr", 0.0606, 0.0104, 0.8751], ["O", 0.8091, 0.9689, 0.7722], ["Sr", 0.153, 0.7242, 0.8061], ["La", 0.7373, 0.4784, 0.6242], ["Sr", 0.7291, 0.1666, 0.7364], ["La", 0.9009, 0.5822, 0.8618], ["Sr", 0.5964, 0.7349, 0.8674], ["La", 0.1016, 0.6902, 0.9311], ["O", 0.4172, 0.3127, 0.7886], ["O", 0.6026, 0.6831, 0.9141], ["O", 0.5756, 0.4302, 0.6595], ["Sr", 0.8208, 0.5329, 0.6914], ["O", 0.3135, 0.2373, 0.7149], ["O", 0.6994, 0.848, 0.596], ["La", 0.3751, 0.1008, 0.9364], ["O", 0.2809, 0.6988, 0.9006], ["O", 0.4153, 0.7417, 0.7885], ["O", 0.5178, 0.4804, 0.5942], ["O", 0.6515, 0.3071, 0.9662], ["La", 0.9912, 0.3254, 0.6305], ["O", 0.5537, 0.7682, 0.6573], ["La", 0.4932, 0.362, 0.8691], ["O", 0.6393, 0.3246, 0.7182], ["O", 0.0814, 0.9438, 0.7792], ["Sr", 0.9502, 0.2648, 0.8113]]}, "definitions": "The barrier for holes is the channel's valence edge less the insulator's, and that for electrons is the insulator's conduction edge less the channel's. By our own rule, the glass's valence edge passes over one filled level for every 20 anions, which in oxides usually puts it 0.2 to 0.7 eV under the highest, and with nitrogen can put it further. Its conduction edge passes over up to as many empty levels that are spread over fewer than ten atoms.", "run_times": ["r²SCAN and HSE06 on the channel's crystal (8 atoms): 8 s on 16 vCPUs (Intel Xeon).", "melt, quench and vibrations of the glass with PET-MAD, 6 runs (99 atoms): 923 to 1,396 s each on 4 vCPUs (AMD EPYC, Intel Xeon).", "r²SCAN relaxation of the glass in the DFT code, 6 runs (99 atoms): 155 to 805 s each on 16 vCPUs (AMD EPYC, Intel Xeon).", "levels of the glass in the DFT code, once with HSE06 and twice with dielectric-dependent PBE0, 6 runs (99 atoms): 366 to 593 s each on 16 vCPUs (AMD EPYC).", "melt and quench of the insulator on the channel with PET-MAD, 10 runs (270 atoms): 919 to 2,736 s each on 16 vCPUs (AMD EPYC, Intel Xeon).", "r²SCAN relaxation of the stack in the DFT code, 10 runs (366 atoms): 304 to 736 s each on 16 vCPUs (AMD EPYC, Intel Xeon)."]}